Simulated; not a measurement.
{"formula": "Zr3RuO", "space_group": "Cmcm", "property": "dilute substitutional solute", "of": {"solute": "Rh"}, "method": {"name": "r²SCAN supercell, relaxed in a fixed cell and corrected for its strain", "program": "dft", "known_error": "In pure non-magnetic metals, plain r²SCAN missed 22 measured heats of solution by 0.13 eV on average and up to 0.5, 32 changes of volume by 0.6 Å³ and up to 3.8, with transition metals' the worst, and 18 bindings with a vacancy by 0.07 eV and up to 0.2, and all three heats at saturation were 0.3 to 0.7 eV too high; no compound was checked."}, "notes": ["One atom of Rh took the place of one of Ru or O or Zr in a supercell of 60 atoms that repeats every 9.9 Å, and the atoms were relaxed in the fixed cell. Each of four unlike sites was calculated.", "An element's sites are numbered in the order in which the structure lists them."], "caution": "Some of these results are doubtful; see the notes after them.", "structure": {"cell": {"a": 3.296, "b": 11.431, "c": 8.915}, "sites": [["Zr", "4c", 0, 0.0573, 0.25], ["Zr", "8f", 0, 0.3645, 0.0596], ["Ru", "4c", 0, 0.7464, 0.25], ["O", "4a", 0, 0, 0]], "relaxed_in": "r²SCAN", "starting_structure": "a calculated one from the Open Quantum Materials Database"}, "values": {"replaces": "Ru", "heat_of_solution_from_its_element_eV": -1.86, "chemical_potential_of_the_replaced_atom_for_that_heat_from_its_element_eV": -1.31, "heat_of_solution_at_saturation_eV": -0.21, "change_of_volume_Å3_per_solute_atom": -0.3}, "ground_state": {"method": "r²SCAN", "program": "dft", "energy_above_hull_meV_per_atom": 50, "magnetic_order": "none"}, "notes_on_the_results": {"notes": ["Its heat of solution on Ru is −1.86 eV, counted from fcc Rh (space group Fm-3m), so dissolving it gives off heat. By these energies the host lies above a mixture of other phases, and so can't grow in equilibrium. The conditions that those would set stand in for its growth, and of them the one that favours the solute most is taken, with a chemical potential, counted from the element at 0 K, of −1.31 eV for Ru, in equilibrium with solid Zr₂O from OQMD, solid ZrRu from the Materials Project and solid Zr₃O from the Materials Project. The heat would be 0.64 eV on O, 0.99 eV on Zr2 and 1.30 eV on Zr1, in the growth that favours each. So those differences needn't be site preferences. The Rh prefers the site of Ru to that of O by 2.50 eV where the host is grown poorest in Ru or O, and the site of Ru to that of O by 2.52 eV where it is poorest in Zr. At saturation the heat on Ru is −0.21 eV, with chemical potentials, counted from the elements at 0 K, of −1.64 eV for Rh and −1.29 eV for Ru, in equilibrium with solid Zr₂O from OQMD, solid ZrRu from the Materials Project and solid Zr₃RhO from Alexandria. That heat depends on how stable solid Zr₂O and solid Zr₃RhO really are, for which only a predicted structure was used. With little or no cost even then, it may dissolve far beyond the dilute limit, or form a compound that isn't listed. The host lies 50 meV per atom above its competing phases of other formulas, and is taken as level with them for the chemical potentials, which is a convention: setting them by the host and some of those phases could move a heat by many times that much.", "With the Rh on Ru, relaxing moves the nearest atoms: 8 Zr by 0.01 Å outwards. The Rh ends 0.04 Å off the site, and as nearest neighbours has 8 Zr at 2.72 to 3.07 Å. By the cell's stress and the host's bulk modulus, each atom of Rh would shrink the crystal by 0.3 Å³, or 2% of a mean atom's volume. The Rh has next to no moment.", "On O the Rh would change the volume by +17.4 Å³, and has 6 Zr at 2.51 to 2.58 Å. On Zr2 it would change the volume by −2.5 Å³, ends 0.67 Å off the site, and has 2 Zr at 2.64 Å, 3 Ru at 2.78 to 2.81 Å and 2 O at 2.95 Å. On Zr1 it would change the volume by −1.3 Å³, ends 0.64 Å off the site, and has 1 Ru at 2.66 Å, 2 O at 2.68 Å and 5 Zr at 2.74 to 3.05 Å.", "No site between the atoms was calculated. Each cell was relaxed again after the Rh had been pushed 0.3 Å off its place, so that no symmetry could hold it. That lowered the cell's energy by 0.20 eV for the lone Rh on Zr1, and the results above are for that form. A lower form may still have been missed. Zero-point motion and the entropy of vibrations are left out."]}, "run_times": {"this_property": ["Choice of a supercell: 3 s on 16 vCPUs (AMD EPYC).", "r²SCAN single point (10 atoms, 864 k-points): 19 s on 4 vCPUs (AMD EPYC 9R45).", "r²SCAN single point, 12 runs: from 13 s (10 atoms, 864 k-points) to 4.8 min (60 atoms, 144 k-points) on 16 vCPUs (AMD EPYC), summing to 24 min.", "r²SCAN relaxation in a fixed cell, 13 runs (60 atoms, 16 k-points): from 31 s (5 steps) to 1.8 min (11 steps) on 16 vCPUs (AMD EPYC), summing to 12 min.", "Together these used 9.8 vCPU-hours.", "Its runs, timed or not, include those on the perfect crystal, but not any shared ones behind its elements' energies and its competing phases."]}}